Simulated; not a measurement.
{"formula": "Sc5Mg4Hf", "space_group": "P4/mmm", "property": "Bader charges", "method": {"name": "r²SCAN, with Bader's analysis of the density", "program": "our DFT code", "known_error": "In our tests on over 100 crystals, our DFT code's and VASP's mean charges of an element differed by 0.01 e in the median, and by about 0.3 e at most, in perchlorates, where our DFT code's match a calculation with all the electrons."}, "notes": ["Sites are numbered by element in the order of the structure's list, and are given only where an element's atoms differ by 0.05 e or more.", "A Bader charge is not an oxidation state: in a salt it's usually smaller, and in an alloy it also counts how the atoms share the space.", "Our own script averages the atoms' charges, and gives any maximum of the density on a bond between two like atoms of a non-metal or metalloid to those atoms.", "Electrons between the atoms, as in an electride, count as an atom's unless the density has a maximum there.", "The values leave out spin–orbit coupling."], "structure": {"cell": {"a": 3.25, "c": 22.167}, "sites": [["Sc", "1a", 0, 0, 0], ["Sc", "2g", 0, 0, 0.1999], ["Sc", "2g", 0, 0, 0.4027], ["Mg", "2h", 0.5, 0.5, 0.0999], ["Mg", "2h", 0.5, 0.5, 0.2993], ["Hf", "1d", 0.5, 0.5, 0.5]], "relaxed_in": "r²SCAN", "starting_structure": "a calculated one from the Alexandria database"}, "values": {"mean_charges_e": {"Sc": 0.86, "Mg": -0.69, "Hf": -1.55}, "charges_of_unlike_sites_e": {"Sc1": 0.74, "Sc2": 0.75, "Sc3": 1.03, "Mg1": -0.73, "Mg2": -0.64}, "mean_basin_volumes_Å3": {"Sc": 18.2, "Mg": 27.0, "Hf": 35.3}}, "ground_state": {"method": "r²SCAN", "program": "our DFT code", "energy_above_hull_meV_per_atom": 19, "magnetic_order": "none"}, "run_times": {"this_property": ["Our DFT code, r²SCAN single point with Bader charges (10 atoms, 484 k-points): 44 s on 4 vCPUs (AMD EPYC)."]}}